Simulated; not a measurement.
{"formula": "ScZrCu", "space_group": "I4mm", "property": "plasma frequency and Fermi velocity", "method": {"name": "r²SCAN", "program": "The DFT code and BoltzTraP2 26.3.1", "known_error": "In our tests on 28 metals, its plasma frequencies missed the measured ones by 13% in the median and were mostly too high, most of all in the magnets Fe and FeSn, at 1.7 and 2.6 times the measured."}, "notes": ["BoltzTraP2 interpolated the bands from 335 irreducible k-points. The sums over the Fermi surface are at 300 K, without spin–orbit coupling. The plasma frequency is Drude's, unscreened. All electrons are taken to have one mean free path λ, which isn't calculated. Correlations that make electrons heavier are left out.", "These are the figures of the magnetic order that is given, and can change much with that order."], "caution": "The crystal's structure or ground state is in some doubt; see the notes after the results.", "structure": {"cell": {"a": 3.182, "c": 11.454}, "sites": [["Sc", "2a", 0, 0, 0], ["Zr", "2a", 0, 0, 0.2997], ["Cu", "2a", 0, 0, 0.647]], "relaxed_in": "r²SCAN", "starting_structure": "a calculated one from the Open Quantum Materials Database"}, "values": {"plasma_frequency_eV": 3.25, "rms_fermi_velocity_1e5_m_per_s": 2.71, "resistivity_times_mean_free_path_1e-16_ohm_m2": 15.1, "lowest_plasma_frequency_eV": 2.25, "highest_plasma_frequency_eV": 3.65, "resistivity_times_mean_free_path_along_best_axis_1e-16_ohm_m2": 12.1, "resistivity_times_mean_free_path_along_worst_axis_1e-16_ohm_m2": 30.3, "spin_polarisation_of_current_percent": 10}, "ground_state": {"method": "r²SCAN", "program": "dft", "energy_above_hull_meV_per_atom": 84, "magnetic_order": "ferromagnetic"}, "notes_on_the_results": {"notes": ["The plasma frequency is 3.65 eV in the ab plane and 2.25 along c, with a root mean square of 3.25.", "The resistivity times λ is 12.1 × 10⁻¹⁶ Ω m² in the ab plane and 30.3 along c, with a harmonic mean of 15.1.", "The mean plasma frequency is 2.41 eV for the majority spin and 2.18 eV for the minority spin, which add in squares. In these sums the two spins have 0.30 and 0.76 states per eV and atom, with root-mean-square velocities of 3.75 and 2.15 × 10⁵ m/s. With one relaxation time, the current's spin polarisation is 10%, in favour of the majority spin.", "The remaining notes are on the crystal's structure and ground state.", "DFT often gives a metal weak moments that the real one lacks, so this one's may not be real."]}, "run_times": {"this_property": ["r²SCAN single point with band energies (3 atoms, 3,888 k-points, bands at 157 k-points, spin-polarised): 79 s on 4 vCPUs (Intel Xeon).", "r²SCAN single point with band energies, 2 runs (3 atoms, 3,888 k-points, spin-polarised): 29 s (bands at 320 k-points) and 42 s (bands at 335 k-points) on 16 vCPUs (Intel Xeon).", "BoltzTraP2, band interpolation and Boltzmann transport, 2 runs (3 atoms, 7 bands): 5 s (157 irreducible k-points) and 5 s (335 irreducible k-points) on 4 vCPUs (AMD EPYC).", "Together these used 25 vCPU-minutes."]}}